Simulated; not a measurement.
{"formula": "Zn2MoO4(TeO3)", "space_group": "P2_1", "property": "piezoelectric response", "method": {"name": "r²SCAN, from the Berry phases and stresses of strained cells, the Born charges and the vibrations at Γ, at 0 K", "program": "dft", "known_error": "In our tests of r²SCAN on three crystals like wurtzite, d₃₃ was 2 to 20% from the measured one, and a soft crystal's coefficients, or those whose electrons' and atoms' parts largely cancel, can be much further off."}, "notes": ["The coefficients are the independent ones of one domain, in Voigt's notation, with x along a and y in the plane of a and b. e is for a held strain, and d for a free crystal.", "The values leave out spin–orbit coupling.", "The remaining notes are on the crystal's structure and ground state.", "In a wide-gap oxide of Ti, V, Nb, Ta, Mo or W, the gap in r²SCAN is typically 0 to 15% below the measured edge of absorption, by our tests."], "values": {"largest_longitudinal_e_C_per_m2": 0.38, "largest_longitudinal_d_pC_per_N": 6.8, "largest_shear_d_pC_per_N": 14.0, "size_of_hydrostatic_d_pC_per_N": 2.3, "largest_longitudinal_g_mV_m_per_N": 74.9, "largest_thickness_coupling_k2_percent": 1.3, "largest_shear_thickness_coupling_k2_percent": 3.1, "largest_clamped_film_e31f_C_per_m2": 0.49, "largest_harvesting_figure_GPa": 2.8, "e_C_per_m2": {"e14": 0.32, "e16": -0.07, "e21": 0.11, "e22": -0.13, "e23": 0.23, "e25": 0.21, "e34": 0.19, "e36": 0.14}, "d_pC_per_N": {"d14": 11.6, "d16": -3.7, "d21": 1.1, "d22": -6.8, "d23": 3.3, "d25": 9.7, "d34": 6.3, "d36": 3.9}, "elastic_constants_GPa": {"C11": 123, "C12": 39.7, "C13": 48.0, "C22": 57.1, "C23": 33.0, "C33": 92.3, "C44": 28.3, "C55": 25.1, "C66": 29.6, "C15": 8.2, "C25": 10.6, "C35": 9.9, "C46": 3.6}}, "structure": {"cell": {"a": 5.163, "b": 8.43, "c": 7.267, "beta": 99.53}, "sites": [["Zn", "2a", 0.0233, 0, 0.2616], ["Zn", "2a", 0.4476, 0.176, 0.9859], ["Mo", "2a", 0.4227, 0.67, 0.4832], ["Te", "2a", 0.0141, 0.8886, 0.8574], ["O", "2a", 0.1882, 0.346, 0.954], ["O", "2a", 0.2057, 0.6972, 0.8689], ["O", "2a", 0.2212, 0.5204, 0.5522], ["O", "2a", 0.2454, 0.8484, 0.4473], ["O", "2a", 0.2522, 0.9891, 0.0487], ["O", "2a", 0.2872, 0.1935, 0.3453], ["O", "2a", 0.4966, 0.1096, 0.7337]], "relaxed_in": "r²SCAN", "starting_structure": "a measured one from the Crystallography Open Database"}, "ground_state": {"method": "r²SCAN", "program": "dft", "energy_above_hull_meV_per_atom": 0, "magnetic_order": "none"}, "notes_on_the_results": {"notes": ["The longitudinal e is largest in size along (x, y, z) = (0.45, 0.54, 0.71), at +0.38 C/m². Of that, −0.01 comes from the electrons with the atoms held, and +0.39 from the atoms' shifts.", "A plate's most nearly longitudinal thickness vibration has a coupling k² of up to 1.3%, with the plate's normal along (x, y, z) = (0.36, 0.61, 0.71). Along it, the static permittivity with the cell held is 11.0, and the stiffness against stretching is 101 GPa. A shear thickness vibration's k² is up to 3.1%, with the normal along (x, y, z) = (0.47, 0.00, 0.88). Its motion is along (x, y, z) = (0.00, 1.00, 0.00), with an e of 0.32 C/m² in size and a stiffness at zero field of 31.6 GPa. The static permittivity along that normal is 11.7.", "In a film that its substrate holds in the plane, the transverse coefficient e₃₁,f, which is the charge on its faces for a stretch in the plane, is up to 0.49 C/m² in size, with the film's normal along b. With that normal, e₃₁,f is +0.49 C/m² for a stretch along (x, y, z) = (0.62, 0.00, 0.78), against +0.01 for one across that. Of the +0.49, −0.24 comes from the electrons with the atoms held, and +0.73 from the atoms' shifts. The harvesting figure e₃₁,f²/ε is up to 2.8 GPa, with the normal along b, where the film's relative permittivity is 9.9.", "In size, the largest longitudinal d is 6.8 pC/N, along (x, y, z) = (−0.23, 0.96, 0.14). The largest voltage coefficient g of a plate with electrodes on its faces, which is d over the free crystal's permittivity, both along its normal, is 74.9 mV m/N, along (x, y, z) = (−0.36, 0.90, 0.23). The largest shear coefficient of any cut is 14.0 pC/N in size, with the field along (x, y, z) = (0.53, 0.80, 0.27), and the shear in a plane that contains the field. The hydrostatic coefficient, which is the polarisation that an equal pressure on all sides gives, is 2.3 pC/N in size. For a field along the polar axis, in whichever sense gives the larger result, the least of the three principal strain coefficients is −6.7 pC/N."]}, "run_times": {"this_property": ["r²SCAN DFPT Γ-point phonons, permittivity and Born charges with their ground state (22 atoms, 36 k-points, further k-points of its own for the field's response): 92 s on 16 vCPUs (AMD EPYC).", "r²SCAN single point with Berry-phase polarisation, 5 runs (22 atoms, 60 k-points): 1.7 to 1.8 min each on 4 vCPUs (AMD EPYC), summing to 8.8 min.", "r²SCAN single point with Berry-phase polarisation, 4 runs (22 atoms, 60 k-points): 47 s to 2.1 min each on 16 vCPUs, summing to 5.0 min.", "Together these used 2.3 vCPU-hours."]}}